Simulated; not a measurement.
{"formula": "K2TiOSe2", "space_group": "C2/m", "property": "band gap", "method": {"name": "HSE06, without phonons or spin–orbit coupling, but for the values that name the coupling", "program": "dft", "known_error": "In our tests on 25 oxides of early transition metals to which it gave 2 to 4 eV, HSE06 missed the measured gap, mostly an edge of absorption, by 0.4 eV on average, and was usually too wide."}, "notes": ["Coordinates of k are in the reciprocal axes of the conventional cell."], "values": {"band_gap_eV": 3.0, "gap_type": "indirect", "valence_top_at": "Γ", "conduction_bottom_at": "zone-boundary point k = (1, 0, 0)", "least_direct_gap_eV": 3.07, "least_direct_gap_at": "Γ", "band_gap_with_spin_orbit_eV": 2.97}, "structure": {"cell": {"a": 14.321, "b": 6.546, "c": 9.668, "beta": 130.38}, "sites": [["K", "4i", 0.0689, 0, 0.3249], ["K", "4i", 0.3317, 0, 0.2095], ["Ti", "4i", 0.3873, 0, 0.8341], ["O", "4g", 0, 0.307, 0], ["Se", "4i", 0.1992, 0, 0.7772], ["Se", "4i", 0.3721, 0, 0.5771]], "relaxed_in": "r²SCAN+rVV10", "starting_structure": "a calculated one, made by putting other elements into a structure from the Materials Project or the Crystallography Open Database and relaxing it with the learned potential PET-OMat"}, "ground_state": {"method": "r²SCAN+rVV10", "program": "dft", "energy_above_hull_meV_per_atom": 82, "band_gap_eV": 2.21, "magnetic_order": "none"}, "notes_on_the_results": {"notes": ["The gap with spin–orbit coupling is HSE06's, less the 0.03 eV that the coupling takes from the gap in r²SCAN on this structure."]}, "run_times": {"this_property": ["HSE06 single point with band energies (12 atoms, 36 k-points, bands at 3 k-points): 25 s on 16 vCPUs (Intel Xeon).", "r²SCAN single point, 2 runs (12 atoms): 29 s (36 k-points) and 30 s (135 k-points) on 4 vCPUs (Intel Xeon).", "r²SCAN single point with band energies (12 atoms, 36 k-points, bands at 84 k-points): 17 s on 16 vCPUs (Intel Xeon).", "r²SCAN single point with band energies (12 atoms, 36 k-points, bands at 10 k-points): 20 s on 4 vCPUs (Intel Xeon).", "r²SCAN+SOC single point with band energies (12 atoms, 36 k-points, with a search for the band edges over many further k-points): 25 s on 16 vCPUs (Intel Xeon).", "Together these used 23 vCPU-minutes.", "Of these, the runs added for a study of the band edges with spin–orbit coupling (methods run: r²SCAN, r²SCAN+SOC) used 16 vCPU-minutes.", "A calculation may also rest on runs that weren't added for it."]}}